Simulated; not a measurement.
{"formula": "HfZr5N6", "space_group": "C2/m", "property": "electric field gradients and quadrupole couplings", "method": {"name": "r²SCAN", "program": "dft", "known_error": "In our tests on 74 crystals, 83 quadrupole couplings of various elements lay typically 10% from the measured ones, and within 25% four times in five, though small ones can be far off."}, "notes": ["The gradients are for atoms at rest. Vzz is the tensor's principal value of largest size. A coupling is the size of eQVzz/h, for the isotope's tabulated quadrupole moment Q (Stone, IAEA, INDC(NDS)-0833, 2021). A site's number counts its element's sites in the structure's order.", "Spin–orbit coupling is left out, which can move the gradients at and beside Hf. In our tests it moved some heavy elements' by next to nothing, and Bi's in Bi₂Se₃ by over half."], "caution": "Some of these results are doubtful; see the notes after them.", "structure": {"cell": {"a": 5.607, "b": 9.709, "c": 5.603, "beta": 109.46}, "sites": [["Hf", "2a", 0, 0, 0], ["Zr", "2d", 0, 0.5, 0.5], ["Zr", "4g", 0, 0.3328, 0], ["Zr", "4h", 0, 0.1677, 0.5], ["N", "4i", 0.2456, 0, 0.7536], ["N", "8j", 0.2458, 0.1638, 0.246]], "relaxed_in": "r²SCAN", "starting_structure": "a calculated one from the Alexandria database"}, "values": {"sites": {"Hf": {"Vzz_1e21_V_per_m2": 0.36, "asymmetry": 0.16, "isotope": "177Hf", "quadrupole_coupling_size_MHz": 29.4, "highest_NQR_line_MHz": 6.28}, "Zr1": {"Vzz_1e21_V_per_m2": 2.34, "asymmetry": 0.4, "isotope": "91Zr", "quadrupole_coupling_size_MHz": 9.96, "highest_NQR_line_MHz": 2.9}, "Zr2": {"Vzz_1e21_V_per_m2": 0.49, "asymmetry": 0.21, "isotope": "91Zr", "quadrupole_coupling_size_MHz": 2.11, "highest_NQR_line_MHz": 0.626}, "Zr3": {"Vzz_1e21_V_per_m2": -1.23, "asymmetry": 0.03, "isotope": "91Zr", "quadrupole_coupling_size_MHz": 5.25, "highest_NQR_line_MHz": 1.57}, "N1": {"Vzz_1e21_V_per_m2": -0.11, "asymmetry": 0.11, "Vzz_axis": "at 90° to its shortest bond (to Hf)", "isotope": "14N", "quadrupole_coupling_size_MHz": 0.056, "highest_NQR_line_MHz": 0.043}, "N2": {"Vzz_1e21_V_per_m2": 0.13, "asymmetry": 0.93, "Vzz_axis": "at 15° to its shortest bond (to Hf)", "isotope": "14N", "quadrupole_coupling_size_MHz": 0.066, "highest_NQR_line_MHz": 0.064}}}, "ground_state": {"method": "r²SCAN", "program": "dft", "energy_above_hull_meV_per_atom": 27, "magnetic_order": "none"}, "notes_on_the_results": {"notes": ["At N1, a coarser mesh of k-points changes the gradient by 15%.", "At N2, a coarser mesh of k-points changes the gradient by 13%.", "By Löwdin's projections, N1's p orbital along the axis of Vzz holds 1.42 electrons, and the two across it 1.42 each on average; N2's p orbital along the axis of Vzz holds 1.43 electrons, and the two across it 1.42 each on average. These counts move charge from anions to cations, so they compare only between sites with like neighbours, and to about 0.03 electron. In our tests an imbalance of under 0.2 electron followed the gradient poorly.", "At Hf, Zr1, Zr2 and Zr3, a coarser mesh of k-points may change the gradient by up to a quarter, or by 0.04 × 10²¹ V/m² where it is small.", "Where the asymmetry is near 1, Vzz's sign and axis say little."]}, "run_times": {"this_property": ["r²SCAN single point with electric field gradients, 2 runs (12 atoms): 10 s (600 k-points) and 19 s (1,584 k-points) on 16 vCPUs (AMD EPYC).", "r²SCAN single point (12 atoms, 600 k-points): 14 s on 16 vCPUs (AMD EPYC).", "Together these used 11 vCPU-minutes."]}}